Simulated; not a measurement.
{"material": "amorphous Si₈₀Y₁₅Al₅ oxynitride with 23% N", "family": "silicate, aluminate and oxynitride glasses", "design": {"Al": 5, "Mg": 0, "Sr": 0, "La": 0, "Y": 15, "Sc": 0, "Ta": 0, "Ti": 0, "nitrogen": 23}, "nominal_atomic_percent": {"Si": 29.59, "Y": 5.55, "Al": 1.85, "O": 48.52, "N": 14.49}, "method": "A learned potential (a NEP fitted to r²SCAN) cooled 16 melts of about 400 atoms from 4099 K at 7 K/ps in LAMMPS. Anions were kept from pairing in the melts, and any percentage of N in the name is of the anions. The densities and neighbours are the potential's, at 300 K, over the 16 that stayed amorphous. The mean coordination counts the anions around a cation, which lie within 2.4 Å of Al, 2.1 Å of Si and 3 Å of Y, or 0.1 Å more for nitrogen. The neighbours are counted in the same way. The rest are means over small cells, which the potential quenched faster. r²SCAN in the DFT code relaxed the atoms without spin, in a cell whose volume the potential had set, and HSE06 was run on the result. A gap lies between a cell's highest filled and lowest empty levels at Γ, so tail and defect states count. The formation energy is from the elements' crystals and O₂ and N₂ molecules, with no correction. The quench is many orders of magnitude faster than any real melt's, and the glass has no hydrogen or pores, so a deposited film may be denser or lighter. This composition may crystallise, unmix or lose nitrogen when it is really melted.", "check_against_measurements": {"summary": "This method's density was compared with 56 measurements on bulk silicate, aluminate and oxynitride glasses, of which 23 were new after the potential's last refit. It was 4% low on average and 11% low at worst, in the only glass with Ta, and a change between two glasses was off by 3.7% (root mean square). Only one glass had Ti, and every one with nitrogen also had Mg, Sr, Sc, Y or La. The number density is the same quantity over the known mean mass, so it has the same errors. No deposited film was compared, and nor was any gap, formation energy or coordination number.", "properties": {"density": {"bar": "met", "least_change_taken_as_resolved": "8%"}, "number density": {"bar": "met", "least_change_taken_as_resolved": "8%"}}}, "density_g_per_cm3": {"mean": 2.916, "standard_error": 0.014}, "atoms_per_nm3": {"mean": 74.62, "standard_error": 0.332}, "mean_coordination": {"mean": 4.345, "standard_error": 0.01}, "formation_energy_ev_per_atom": {"mean": -2.555, "standard_error": 0.011}, "r2scan_gap_ev": {"mean": 3.793, "standard_error": 0.142}, "hse06_gap_ev": {"mean": 4.739, "standard_error": 0.146}, "each_glass_density_g_per_cm3": [2.93, 2.93, 2.851, 2.952, 3.016, 2.887, 2.823, 2.889, 2.936, 2.965, 2.875, 2.929, 2.921, 2.935, 3.001, 2.813], "neighbours": {"Al": {"O": {"number": 3.311, "distance_angstrom": 1.792}, "N": {"number": 0.84, "distance_angstrom": 1.89}}, "Si": {"O": {"number": 2.761, "distance_angstrom": 1.641}, "N": {"number": 1.246, "distance_angstrom": 1.725}}, "Y": {"O": {"number": 4.913, "distance_angstrom": 2.386}, "N": {"number": 1.301, "distance_angstrom": 2.461}}}, "small_cells": {"asked": 6, "relaxed": 6, "with_hse06": 6, "whose_relaxation_ended_early": 0, "with_crystalline_order": 0}, "run_times": ["a learned potential's quench at 7 K/ps in LAMMPS, 4 melts to a run, 4 runs (398 to 400 atoms): 3,445 to 3,660 s each on 4 vCPUs (AMD EPYC).", "a learned potential's quench of 6 small cells in LAMMPS (81 atoms): 217 s on 4 vCPUs (AMD EPYC).", "r²SCAN relaxation, 6 runs (79 to 81 atoms): 29 to 71 s each on 16 vCPUs (AMD EPYC, Intel Xeon).", "r²SCAN single point, 6 runs (79 to 81 atoms): 8 to 22 s each on 16 vCPUs (Intel Xeon).", "HSE06 single point, 6 runs (79 to 81 atoms): 18 to 35 s each on 16 vCPUs (Intel Xeon)."]}